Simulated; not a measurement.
{"material": "Bi(0001) on NaTaO₃(001) (orthorhombic perovskite structure)", "family": "metal films on oxides and halides", "design": {"metal": "Bi(0001)", "substrate": "NaTaO3(001)"}, "interface": "Bi(0001) on NaTaO₃(001) (orthorhombic perovskite structure)", "metal_structure": "α-arsenic", "model": "A clean film on a clean face, at 0 K. It is strained to a common cell with at least six of its atoms to a layer, and never to a smaller one or a multiple of that, even where the two lattices match, so it usually meets the face at many different sites. The work of adhesion is the work to part them, or twice the metal's surface energy if that is less. The contact angle follows from it by the Young–Dupré equation.", "method": "r²SCAN+rVV10 with PAW at 450 eV, in the DFT code. The learned potential PET-MAD searched for the face's reconstruction and the film's placing, and DFT relaxed the lowest that it found, with the ceramic's lower half held and the film's outer layers rigid. There is no dipole correction. Each material's crystal and surface energy, and an insulator's band edges, were calculated once beforehand, and aren't among this design's timed runs.", "check_against_measurements": {"summary": "The work of adhesion was compared with published wetting, mostly read at second hand (Harding 1970, Ogino 1973, Li 1992, Gladkikh 2015, and others). Nearly all is of liquid drops, whose works were divided by 0.78, the median ratio of the liquids' measured tensions to the calculated surface energies. On 46 pairs, changes were 0.73 J/m² off, against 0.84 for predicting none, but changes of substrate alone were no better than predicting none, and Fe, Co and Ni on silica came out about 1 J/m² too low. So the least change is supported only for a change of metal. A single contact angle, fitted to all pairs, does better, at 0.60. Pairs that reacted in the laboratory were left out, though some are allowed here, such as Ti on MgO. The angle was not scored, and the height and the barrier are unchecked. Three pairs that were found later, on Y₂O₃ and BaTiO₃, were missed by 0.4 to 0.6 J/m², and leave those figures nearly as they are. Only 16 of the listed crystals were compared, so the rest are unchecked, as are films of Sb, Bi and compounds.", "properties": {"work of adhesion": {"bar": "missed, with an error in a change of 0.73 J/m² where at most 0.45 was allowed, and 73% of signs right where 80% were needed", "least_change_taken_as_resolved": "0.8 J/m²"}}, "failed": {"a work of adhesion's change between two substrates": "an error in a change of 0.68 J/m², against a bar of 0.45 and 0.60 for predicting no change"}}, "known_limit": "The work to part is the strained film's, while the metal's surface energy is the unstrained one. The contact angle, the cap on the work of adhesion and any interface energy therefore mix the two, and may be biased where the strain changes the film's area by over 5%, as it does in this cell. The size of that bias wasn't calculated.", "warnings": ["To fit the cell, the film is strained by over 7% in one direction, far more than a thick film would hold. The work to part is that strained film's, while the metal's surface energy, which sets the contact angle and caps the work of adhesion, is the unstrained one.", "A barrier below about 1 eV may be no barrier at all, since r²SCAN's Fermi level stops near its own conduction edge, which lies up to 0.8 eV below HSE06's.", "There is no Hubbard U, and no spin unless the metal is a magnet, so electrons that pass to the oxide's cations are poorly described.", "There is no spin–orbit coupling, which weakens the bonds of metallic bismuth, and lowers the conduction edge of a compound of lead or bismuth."], "work_of_adhesion_J_per_m2": 0.31, "work_to_part_J_per_m2": 0.31, "work_to_part_before_sides_relax_J_per_m2": 0.32, "work_to_part_by_PET_MAD_J_per_m2": 0.16, "given_back_as_sides_relax_J_per_m2": {"film": 0.0, "ceramic": 0.0}, "contact_angle_degrees": 90, "metal_surface_energy_J_per_m2": 0.31, "ceramic_surface_energy_mean_of_both_faces_J_per_m2": 1.4, "first_layer_above_highest_ceramic_atom_angstrom": 2.68, "first_layer_to_nearest_ceramic_atom": {"Bi–O": {"least_angstrom": 3.21, "mean_angstrom": 3.49, "film_atoms": 8, "film_atoms_near_the_least": 6, "near_means_within_angstrom": 0.35}, "Bi–Na": {"least_angstrom": 3.34, "mean_angstrom": 3.7, "film_atoms": 8, "film_atoms_near_the_least": 4, "near_means_within_angstrom": 0.35}, "Bi–Ta": {"least_angstrom": 4.15, "mean_angstrom": 4.46, "film_atoms": 8, "film_atoms_near_the_least": 5, "near_means_within_angstrom": 0.35}}, "in_the_top_angstrom_of_a_cell_of_the_bare_face": "4 O and 2 Na", "area_angstrom2": 127.8, "film_principal_strains": [-0.0112, -0.0869], "angle_as_laid_between_film_shortest_in_plane_bond_and_face_shortest_repeat_degrees": 0.0, "k_mesh": [3, 2, 1], "electron_barrier_with_HSE06_edges_eV": 0.22, "ceramic_HSE06_gap_on_its_mesh_eV": 4.28, "barrier_range_over_the_middle_atoms_eV": 0.42, "barrier_definition": "The bulk's HSE06 conduction edge, lined up on the electrostatic potential at the slab's middle atoms, less the slab's r²SCAN+rVV10 Fermi level. The range is the span of those atoms' line-ups. That span is between single sites of a thin, relaxed slab, and isn't the mean's error. In 173 test designs the innermost atoms alone moved the mean by at most about 0.25 eV.", "bulk_HSE06_and_r2SCAN_edges_seconds_on_16_CPUs": 293, "crystals": ["NaTaO₃ is indexed in Pnma, with a = 5.504 Å, b = 7.742 Å, c = 5.435 Å, as DFT relaxed it. It started from the Crystallography Open Database's entry 2310716, which PET-MAD relaxed first.", "Bi is indexed in R-3m, with a = 4.521 Å, c = 12.034 Å, as DFT relaxed it. It started from the Crystallography Open Database's entry 9009658, which PET-MAD relaxed first."], "structure_relaxed_by_PET_MAD": {"cell_angstrom": [[0.0, 7.742, 0.0], [-16.511, 0.0, 0.0], [0.0, 0.0, 34.332]], "elements": ["O", "O", "O", "O", "O", "O", "O", "O", "O", "Na", "Na", "Na", "Ta", "Ta", "Ta", "Ta", "Ta", "Ta", "Na", "Na", "Na", "O", "O", "O", "O", "O", "O", "O", "O", "O", "O", "O", "O", "O", "O", "O", "O", "O", "O", "Na", "Na", "Na", "Ta", "Ta", "Ta", "Ta", "Ta", "Ta", "Na", "Na", "Na", "O", "O", "O", "O", "O", "O", "O", "O", "O", "O", "O", "O", "O", "O", "O", "O", "O", "O", "Na", "Na", "Na", "Ta", "Ta", "Ta", "Ta", "Ta", "Ta", "Na", "Na", "Na", "O", "O", "O", "O", "O", "O", "O", "O", "O", "O", "O", "O", "O", "O", "O", "O", "O", "O", "Na", "Na", "Na", "Ta", "Ta", "Ta", "Ta", "Ta", "Ta", "Na", "Na", "Na", "O", "O", "O", "O", "O", "O", "O", "O", "O", "Bi", "Bi", "Bi", "Bi", "Bi", "Bi", "Bi", "Bi", "Bi", "Bi", "Bi", "Bi", "Bi", "Bi", "Bi", "Bi", "Bi", "Bi", "Bi", "Bi", "Bi", "Bi", "Bi", "Bi", "Bi", "Bi", "Bi", "Bi", "Bi", "Bi", "Bi", "Bi", "Bi", "Bi", "Bi", "Bi", "Bi", "Bi", "Bi", "Bi", "Bi", "Bi", "Bi", "Bi", "Bi", "Bi", "Bi", "Bi"], "positions_angstrom": [[-9.337, 3.806, 5.5], [-3.833, 3.806, 5.5], [-14.84, 3.806, 5.5], [-9.337, 0.068, 5.5], [-3.833, 0.068, 5.5], [-14.841, 0.068, 5.5], [-11.215, 5.808, 6.092], [-5.712, 5.808, 6.092], [-0.208, 5.808, 6.092], [-8.126, 1.936, 6.284], [-2.622, 1.936, 6.284], [-13.63, 1.936, 6.284], [-10.788, 7.708, 6.546], [-5.284, 7.708, 6.546], [-16.292, 7.708, 6.546], [-10.788, 3.908, 6.546], [-5.284, 3.908, 6.546], [-16.292, 3.908, 6.546], [-8.124, 5.808, 6.002], [-2.62, 5.808, 6.002], [-13.628, 5.808, 6.002], [-5.733, 1.937, 6.453], [-0.23, 1.937, 6.453], [-11.237, 1.937, 6.453], [-7.195, 4.049, 7.518], [-1.692, 4.049, 7.518], [-12.699, 4.049, 7.518], [-7.195, 7.566, 7.518], [-1.692, 7.566, 7.518], [-12.699, 7.566, 7.518], [-9.961, 4.083, 8.182], [-4.457, 4.083, 8.182], [-15.465, 4.083, 8.182], [-9.961, 7.533, 8.182], [-4.457, 7.533, 8.182], [-15.465, 7.533, 8.182], [-8.395, 1.936, 8.829], [-2.891, 1.936, 8.829], [-13.899, 1.936, 8.829], [-5.512, 5.808, 9.321], [-0.009, 5.808, 9.321], [-11.016, 5.808, 9.321], [-8.111, 0.017, 9.145], [-2.607, 0.017, 9.145], [-13.615, 0.017, 9.145], [-8.111, 3.856, 9.145], [-2.607, 3.856, 9.145], [-13.614, 3.856, 9.145], [-10.753, 1.936, 9.333], [-5.249, 1.936, 9.333], [-16.257, 1.936, 9.333], [-8.199, 5.807, 9.508], [-2.695, 5.807, 9.508], [-13.703, 5.807, 9.508], [-6.666, 3.581, 10.346], [-1.162, 3.581, 10.346], [-12.169, 3.581, 10.346], [-6.666, 0.29, 10.346], [-1.162, 0.29, 10.346], [-12.169, 0.29, 10.346], [-9.404, 3.65, 10.854], [-3.903, 3.645, 10.853], [-14.91, 3.638, 10.854], [-9.405, 0.223, 10.854], [-3.902, 0.228, 10.854], [-14.91, 0.234, 10.855], [-11.032, 5.808, 11.664], [-5.521, 5.808, 11.664], [-16.509, 5.808, 11.662], [-8.031, 1.935, 11.826], [-2.53, 1.936, 11.834], [-13.521, 1.935, 11.812], [-10.886, 0.012, 12.005], [-5.386, 0.015, 12.003], [-16.391, 0.015, 12.004], [-10.885, 3.863, 12.006], [-5.385, 3.86, 12.002], [-16.392, 3.86, 12.004], [-8.25, 5.806, 11.805], [-2.76, 5.806, 11.797], [-13.75, 5.806, 11.804], [-5.654, 1.937, 12.302], [-0.164, 1.937, 12.304], [-11.145, 1.937, 12.302], [-7.252, 4.055, 12.982], [-1.744, 4.079, 12.983], [-12.756, 4.039, 12.979], [-7.252, 7.56, 12.985], [-1.743, 7.535, 12.985], [-12.758, 7.576, 12.977], [-10.023, 4.054, 13.678], [-4.519, 4.045, 13.673], [-15.528, 4.034, 13.678], [-10.023, 7.566, 13.678], [-4.52, 7.574, 13.675], [-15.53, 7.584, 13.681], [-8.556, 1.938, 14.661], [-3.024, 1.937, 14.626], [-14.048, 1.939, 14.686], [-5.449, 5.807, 15.04], [-16.449, 5.81, 15.071], [-10.948, 5.811, 15.1], [-8.112, 7.715, 14.604], [-2.612, 7.71, 14.595], [-13.618, 7.717, 14.596], [-8.11, 3.9, 14.603], [-2.609, 3.905, 14.596], [-13.619, 3.9, 14.596], [-10.948, 1.938, 14.827], [-5.432, 1.94, 14.848], [-16.46, 1.937, 14.847], [-8.477, 5.808, 15.025], [-3.005, 5.808, 15.031], [-14.005, 5.808, 14.994], [-6.694, 3.771, 15.72], [-1.204, 3.794, 15.728], [-12.211, 3.799, 15.73], [-6.7, 0.109, 15.725], [-1.213, 0.085, 15.738], [-12.209, 0.079, 15.726], [-14.153, 5.9, 18.491], [-12.112, 9.757, 18.421], [-18.275, 5.894, 18.401], [-16.218, 9.751, 18.455], [-22.432, 5.886, 18.429], [-20.349, 9.767, 18.394], [-26.566, 5.894, 18.489], [-24.502, 9.771, 18.402], [-16.25, 7.24, 20.177], [-14.154, 11.106, 20.176], [-20.344, 7.25, 20.113], [-18.3, 11.12, 20.114], [-24.471, 7.262, 20.135], [-22.422, 11.099, 20.11], [-12.101, 7.271, 20.187], [-26.558, 11.098, 20.167], [-14.146, 8.84, 23.208], [-12.083, 4.968, 23.208], [-18.274, 8.84, 23.208], [-16.21, 4.968, 23.208], [-22.402, 8.84, 23.208], [-20.338, 4.968, 23.208], [-26.53, 8.84, 23.208], [-24.466, 4.968, 23.208], [-14.146, 6.259, 24.82], [-12.083, 10.13, 24.82], [-18.274, 6.259, 24.82], [-16.21, 10.13, 24.82], [-22.402, 6.259, 24.82], [-20.338, 10.13, 24.82], [-26.53, 6.259, 24.82], [-24.466, 10.13, 24.82], [-16.21, 7.549, 27.219], [-14.146, 11.42, 27.219], [-20.338, 7.549, 27.219], [-18.274, 11.42, 27.219], [-24.466, 7.549, 27.219], [-22.402, 11.42, 27.219], [-12.083, 7.549, 27.219], [-26.53, 11.42, 27.219], [-14.146, 8.84, 28.832], [-12.083, 4.968, 28.832], [-18.274, 8.84, 28.832], [-16.21, 4.968, 28.832], [-22.402, 8.84, 28.832], [-20.338, 4.968, 28.832], [-26.53, 8.84, 28.832], [-24.466, 4.968, 28.832]]}, "structure_relaxed_by_DFT": {"cell_angstrom": [[0.0, 7.742, 0.0], [-16.511, 0.0, 0.0], [0.0, 0.0, 34.332]], "elements": ["O", "O", "O", "O", "O", "O", "O", "O", "O", "Na", "Na", "Na", "Ta", "Ta", "Ta", "Ta", "Ta", "Ta", "Na", "Na", "Na", "O", "O", "O", "O", "O", "O", "O", "O", "O", "O", "O", "O", "O", "O", "O", "O", "O", "O", "Na", "Na", "Na", "Ta", "Ta", "Ta", "Ta", "Ta", "Ta", "Na", "Na", "Na", "O", "O", "O", "O", "O", "O", "O", "O", "O", "O", "O", "O", "O", "O", "O", "O", "O", "O", "Na", "Na", "Na", "Ta", "Ta", "Ta", "Ta", "Ta", "Ta", "Na", "Na", "Na", "O", "O", "O", "O", "O", "O", "O", "O", "O", "O", "O", "O", "O", "O", "O", "O", "O", "O", "Na", "Na", "Na", "Ta", "Ta", "Ta", "Ta", "Ta", "Ta", "Na", "Na", "Na", "O", "O", "O", "O", "O", "O", "O", "O", "O", "Bi", "Bi", "Bi", "Bi", "Bi", "Bi", "Bi", "Bi", "Bi", "Bi", "Bi", "Bi", "Bi", "Bi", "Bi", "Bi", "Bi", "Bi", "Bi", "Bi", "Bi", "Bi", "Bi", "Bi", "Bi", "Bi", "Bi", "Bi", "Bi", "Bi", "Bi", "Bi", "Bi", "Bi", "Bi", "Bi", "Bi", "Bi", "Bi", "Bi", "Bi", "Bi", "Bi", "Bi", "Bi", "Bi", "Bi", "Bi"], "positions_angstrom": [[-9.337, 3.806, 5.5], [-3.833, 3.806, 5.5], [-14.84, 3.806, 5.5], [-9.337, 0.068, 5.5], [-3.833, 0.068, 5.5], [-14.841, 0.068, 5.5], [-11.215, 5.808, 6.092], [-5.712, 5.808, 6.092], [-0.208, 5.808, 6.092], [-8.126, 1.936, 6.284], [-2.622, 1.936, 6.284], [-13.63, 1.936, 6.284], [-10.788, 7.708, 6.546], [-5.284, 7.708, 6.546], [-16.292, 7.708, 6.546], [-10.788, 3.908, 6.546], [-5.284, 3.908, 6.546], [-16.292, 3.908, 6.546], [-8.124, 5.808, 6.002], [-2.62, 5.808, 6.002], [-13.628, 5.808, 6.002], [-5.733, 1.937, 6.453], [-0.23, 1.937, 6.453], [-11.237, 1.937, 6.453], [-7.195, 4.049, 7.518], [-1.692, 4.049, 7.518], [-12.699, 4.049, 7.518], [-7.195, 7.566, 7.518], [-1.692, 7.566, 7.518], [-12.699, 7.566, 7.518], [-9.961, 4.083, 8.182], [-4.457, 4.083, 8.182], [-15.465, 4.083, 8.182], [-9.961, 7.533, 8.182], [-4.457, 7.533, 8.182], [-15.465, 7.533, 8.182], [-8.395, 1.936, 8.829], [-2.891, 1.936, 8.829], [-13.899, 1.936, 8.829], [-5.512, 5.808, 9.321], [-0.009, 5.808, 9.321], [-11.016, 5.808, 9.321], [-8.111, 0.017, 9.145], [-2.607, 0.017, 9.145], [-13.615, 0.017, 9.145], [-8.111, 3.856, 9.145], [-2.607, 3.856, 9.145], [-13.614, 3.856, 9.145], [-10.753, 1.936, 9.333], [-5.249, 1.936, 9.333], [-16.257, 1.936, 9.333], [-8.199, 5.807, 9.508], [-2.695, 5.807, 9.508], [-13.703, 5.807, 9.508], [-6.666, 3.581, 10.346], [-1.162, 3.581, 10.346], [-12.169, 3.581, 10.346], [-6.666, 0.29, 10.346], [-1.162, 0.29, 10.346], [-12.169, 0.29, 10.346], [-9.397, 3.647, 10.83], [-3.895, 3.643, 10.829], [-14.902, 3.638, 10.831], [-9.397, 0.224, 10.83], [-3.894, 0.23, 10.83], [-14.902, 0.234, 10.83], [-11.026, 5.806, 11.642], [-5.508, 5.808, 11.644], [-16.501, 5.806, 11.639], [-8.011, 1.935, 11.817], [-2.509, 1.938, 11.827], [-13.504, 1.935, 11.802], [-10.872, 0.007, 12.003], [-5.369, 0.012, 12.001], [-16.375, 0.009, 12.002], [-10.87, 3.863, 12.002], [-5.369, 3.861, 12.0], [-16.377, 3.861, 12.002], [-8.23, 5.81, 11.809], [-2.736, 5.804, 11.804], [-13.731, 5.806, 11.812], [-5.63, 1.936, 12.279], [-0.138, 1.935, 12.281], [-11.118, 1.935, 12.279], [-7.225, 4.055, 12.963], [-1.716, 4.074, 12.97], [-12.728, 4.033, 12.965], [-7.221, 7.558, 12.97], [-1.714, 7.536, 12.969], [-12.731, 7.578, 12.962], [-9.979, 4.06, 13.64], [-4.472, 4.049, 13.636], [-15.482, 4.038, 13.642], [-9.977, 7.553, 13.639], [-4.472, 7.565, 13.639], [-15.484, 7.574, 13.642], [-8.526, 1.936, 14.656], [-2.984, 1.934, 14.627], [-14.017, 1.935, 14.692], [-5.397, 5.804, 15.066], [-16.388, 5.81, 15.157], [-10.897, 5.806, 15.149], [-8.063, 7.714, 14.6], [-2.56, 7.707, 14.594], [-13.568, 7.715, 14.597], [-8.062, 3.898, 14.596], [-2.558, 3.903, 14.6], [-13.571, 3.895, 14.594], [-10.892, 1.937, 14.854], [-5.373, 1.938, 14.895], [-16.406, 1.932, 14.857], [-8.446, 5.806, 15.022], [-2.978, 5.807, 15.035], [-13.971, 5.805, 14.986], [-6.62, 3.775, 15.657], [-1.118, 3.803, 15.668], [-12.136, 3.805, 15.676], [-6.626, 0.105, 15.669], [-1.13, 0.073, 15.678], [-12.125, 0.069, 15.66], [-14.154, 5.952, 18.406], [-12.078, 9.77, 18.352], [-18.245, 5.909, 18.336], [-16.186, 9.779, 18.36], [-22.409, 5.907, 18.366], [-20.34, 9.824, 18.306], [-26.546, 5.93, 18.439], [-24.497, 9.802, 18.314], [-16.232, 7.289, 20.105], [-14.136, 11.144, 20.077], [-20.322, 7.292, 20.024], [-18.274, 11.145, 20.034], [-24.451, 7.312, 20.062], [-22.412, 11.13, 20.038], [-12.096, 7.306, 20.121], [-26.534, 11.123, 20.099], [-14.154, 8.811, 22.818], [-12.09, 4.94, 22.818], [-18.282, 8.811, 22.818], [-16.218, 4.94, 22.818], [-22.41, 8.811, 22.818], [-20.346, 4.94, 22.818], [-26.538, 8.811, 22.818], [-24.474, 4.94, 22.818], [-14.154, 6.23, 24.431], [-12.09, 10.102, 24.431], [-18.282, 6.23, 24.431], [-16.218, 10.102, 24.431], [-22.41, 6.23, 24.431], [-20.346, 10.102, 24.431], [-26.538, 6.23, 24.431], [-24.474, 10.102, 24.431], [-16.218, 7.521, 26.829], [-14.154, 11.392, 26.829], [-20.346, 7.521, 26.829], [-18.282, 11.392, 26.829], [-24.474, 7.521, 26.829], [-22.41, 11.392, 26.829], [-12.09, 7.521, 26.829], [-26.538, 11.392, 26.829], [-14.154, 8.811, 28.442], [-12.09, 4.94, 28.442], [-18.282, 8.811, 28.442], [-16.218, 4.94, 28.442], [-22.41, 8.811, 28.442], [-20.346, 4.94, 28.442], [-26.538, 8.811, 28.442], [-24.474, 4.94, 28.442]]}, "run_times": ["search of a film's placings with PET-MAD (168 atoms): 154 s on 16 vCPUs (Intel Xeon).", "r²SCAN+rVV10 relaxation of a slab, 5 runs (48 to 168 atoms): 64 to 802 s each on 16 vCPUs (AMD EPYC, Intel Xeon).", "r²SCAN+rVV10 levels of a slab (168 atoms): 190 s on 16 vCPUs (AMD EPYC)."]}